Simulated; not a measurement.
{"formula": "Ca5MgIn6", "space_group": "Immm", "property": "surface energy and work function", "of": {"face": "(0 1 1)", "termination": "half a plane of Ca, with In at 0.80 Å, Ca at 1.10 Å and In at 1.92 Å beneath it as cut"}, "method": {"name": "r²SCAN on a slab", "program": "dft"}, "notes": ["The cut leaves half of one plane on each side, and a face that ends in a whole plane can have very different values.", "The cut breaks 24.9 Ca–In (3.27 to 3.44 Å), 8.3 Ca–Ca (3.76 Å) and 2.1 Ca–Mg (3.75 Å) bonds per nm², for the two new faces together.", "The slab is bare and stoichiometric. A learned potential (PET-OMat) chose its cut and starting positions, from which r²SCAN relaxed it."], "caution": "Some of these results are doubtful; see the notes after them.", "structure": {"cell": {"a": 5.422, "b": 7.499, "c": 16.105}, "sites": [["Ca", "2a", 0, 0, 0], ["Ca", "4i", 0, 0, 0.321], ["Ca", "4j", 0.5, 0, 0.1614], ["Mg", "2d", 0.5, 0, 0.5], ["In", "4h", 0, 0.2173, 0.5], ["In", "8l", 0, 0.2751, 0.1577]], "relaxed_in": "r²SCAN", "starting_structure": "a calculated one from the Alexandria database", "slab": {"atoms": 48, "thickness_A": 13.6, "surface_cell": {"a": 9.29, "b": 10.84, "gamma": 107.0}}}, "values": {"surface_energy_J_per_m2": null, "work_function_eV": null}, "ground_state": {"method": "r²SCAN", "program": "dft", "energy_above_hull_meV_per_atom": 31, "magnetic_order": "none"}, "notes_on_the_results": {"notes": ["More than 3.5 Å below the face, neighbouring atoms move 0.5 Å against each other as the slab relaxes, so it may no longer be a piece of this crystal. So its figures are unreliable, and none is given as a value."], "on_the_method": {"known_error": "None applies, since it gives no value."}}, "run_times": {"this_property": ["The learned potential PET-OMat, first guess at the structure, which DFT may not use (12 atoms): 9 s on 4 vCPUs (AMD EPYC).", "The learned potential PET-OMat, screening and relaxations of candidate slabs, 3 runs (at most 112 atoms): from 40 s (1 face) to 3.9 min (15 faces) on 16 vCPUs, summing to 5.3 min.", "r²SCAN relaxation in a fixed cell, 4 runs (cell with vacuum): from 25 s (24 atoms, 35 k-points, 5 steps) to 4.5 min (48 atoms, 16 k-points, 9 steps) on 16 vCPUs (Intel Xeon), summing to 6.4 min.", "r²SCAN single point, 8 runs: from 28 s (24 atoms, 80 k-points, cell with vacuum) to 2.9 min (48 atoms, 32 k-points, cell with vacuum) on 16 vCPUs, summing to 9.9 min.", "Together these used 5.8 vCPU-hours.", "These runs were for 4 cuts of its faces together."]}}